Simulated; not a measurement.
{"formula": "SrPdSi", "space_group": "P2_13", "property": "optical response and colour of a metal", "method": {"name": "r²SCAN", "program": "dft", "known_error": "In our tests on 21 metals, its reflectance near 633 nm missed the measured one by 4 percentage points in the median, but by 19 to 28 in copper, TiN and AuAl₂, and in an earlier test by 38 in VN."}, "notes": ["The spectrum is that of independent particles, without local fields or spin–orbit coupling. The free electrons' damping isn't calculated, but taken as 0.1 eV. The transitions between bands are smeared by 0.1 eV, and their lifetimes, which would smooth peaks and dips, are left out.", "A reflectance is a flat surface's at normal incidence, and the colour is that of its mirror reflection in daylight. They and ε are means over polarisations. The film is free-standing and has that mean ε, and the sunlight is AM1.5G. The sphere is far smaller than the wavelength, and a value for a range is a mean over photon energy. The dip is the lowest clear local minimum from 390 to 750 nm, and its place is only rough.", "The lowest plasmon is taken as the first energy at which ε₁ rises through zero with an ε₂ under 2, or under 5 if that zero is sharp. The strongest peak of energy loss can lie far higher. Over 8 eV ε₁ often grazes zero, so the plasmon can be many eV wide, and another zero could have counted. Its energy hasn't been tested against measurement."], "caution": "The crystal's structure or ground state is in some doubt; see the notes after the results.", "values": {"unscreened_plasma_energy_of_free_electrons_eV": 2.56, "lowest_plasmon_eV": 12.19, "interband_onset_eV": null, "reflectance_percent": {"450 nm": 51, "550 nm": 51, "633 nm": 52, "650 nm": 51}, "permittivity_at_633_nm": {"ε1": 1.4, "ε2": 19}, "dip_in_reflectance": {"wavelength_nm": 720, "reflectance_percent": 47}, "interband_ε2": {"0.5 eV": 26, "0.75 eV": 37, "1 eV": 32, "1.25 eV": 23, "1.5 eV": 16, "2 eV": 18, "3 eV": 11, "5 eV": 4.4}, "colour_CIELAB": {"L*": 77, "a*": -2, "b*": -1, "C*": 2}, "sunlight_absorbed_by_an_opaque_piece_percent": 47, "daylight_through_a_10_nm_film_percent": 25, "absorption_of_a_small_sphere_in_water_um2_per_um3": {"400 to 700 nm": 18, "700 to 1350 nm": 6.5}, "mean_interband_ε2_from_800_to_2500_nm": 28}, "structure": {"cell": {"a": 6.527}, "sites": [["Sr", "4a", 0.1195, 0.1195, 0.1195], ["Pd", "4a", 0.8405, 0.8405, 0.8405], ["Si", "4a", 0.4117, 0.4117, 0.4117]], "relaxed_in": "r²SCAN", "starting_structure": "a calculated one from the Materials Project"}, "ground_state": {"method": "r²SCAN", "program": "dft", "energy_above_hull_meV_per_atom": 0, "magnetic_order": "none"}, "notes_on_the_results": {"notes": ["The mean ε₁ first rises through zero at 0.40 eV, but with an ε₂ of 34 that is too damped to count as a plasmon. The lowest zero that is sharp, or has little loss, is the plasmon at 12.19 eV.", "Up to 8 eV, the mean ε₂ of the transitions between bands has a local peak of 37 at 0.8 eV. It is already over 1 at 0.3 eV, the lowest energy that is looked at, so no onset is given. A clear window, in which it stays under 1 just above the plasmon, is looked for only where the plasmon lies under 5 eV.", "The absorption of a small sphere of it in water has no strong, clear peak between 0.5 and 5 eV, but rises to 72 μm² per μm³ by 5 eV. The sphere's plasmon needs ε₁ near −3.5 and a small ε₂.", "The remaining notes are on the crystal's structure and ground state.", "Learned potentials relaxed some other structures of this formula and put them higher, and DFT didn't calculate them, so one may still be lower."]}, "run_times": {"this_property": ["r²SCAN single point with independent-particle optics (12 atoms, 250 k-points, 118 empty bands): 10 min on 4 vCPUs (AMD EPYC)."]}}